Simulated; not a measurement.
{"formula": "NaAlSiO4", "space_group": "P2_13", "property": "infrared spectrum", "method": {"name": "r²SCAN, from the harmonic vibrations at Γ and the Born charges", "program": "dft", "known_error": "In our tests of r²SCAN on 200 measured infrared and Raman lines of 41 crystals, half of the frequencies were within 1.6% and nine in ten within 7%, soft ones worst, but no intensity was compared with a measurement."}, "notes": ["By symmetry, the optical modes are 7A + 7E, seen in Raman spectra alone; and 20T, seen in both Raman and infrared spectra.", "Only a few kinds of bond are examined in naming a mode's motion, so it may also stretch others.", "The lines are at their harmonic, transverse frequencies, and a negative one is imaginary. Stability away from Γ wasn't calculated. Intensities are areas, averaged over directions and for a mole of the formula as it's written. A relative one has the largest as 100, and is null where symmetry forbids the line. Only the main shares of the kinetic energy are given.", "The remaining notes are on the crystal's structure and ground state.", "A real form can lie above another if it is made at high pressure or temperature. DFT can also misrank two forms, as r²SCAN puts rutile above anatase, and hcp Co above bcc.", "The gap in r²SCAN is typically 20 to 30% too narrow, by our tests."], "caution": "Some of these results are doubtful; see the notes after them.", "values": {"infrared_active_lines": 20, "strongest_line_cm-1": 973, "its_intensity_km_per_mol": 1351, "total_intensity_km_per_mol": 4278, "highest_polar_longitudinal_frequency_cm-1": 1163, "lines": [{"frequency_cm-1": -30, "symmetry": "E", "relative_intensity": null, "raman_active": true, "kinetic_energy": "O 80%"}, {"frequency_cm-1": 55, "symmetry": "T", "relative_intensity": 0, "raman_active": true, "kinetic_energy": "O 52%, Na 43%"}, {"frequency_cm-1": 78, "symmetry": "A", "relative_intensity": null, "raman_active": true, "kinetic_energy": "Na 99%"}, {"frequency_cm-1": 89, "symmetry": "T", "relative_intensity": 4, "raman_active": true, "kinetic_energy": "Na 63%, O 29%"}, {"frequency_cm-1": 102, "symmetry": "T", "relative_intensity": 0, "raman_active": true, "kinetic_energy": "O 78%"}, {"frequency_cm-1": 181, "symmetry": "T", "relative_intensity": 6, "raman_active": true, "kinetic_energy": "O 48%, Na 44%"}, {"frequency_cm-1": 188, "symmetry": "E", "relative_intensity": null, "raman_active": true, "kinetic_energy": "Na 78%"}, {"frequency_cm-1": 199, "symmetry": "T", "relative_intensity": 0, "raman_active": true, "kinetic_energy": "O 47%, Na 45%"}, {"frequency_cm-1": 225, "symmetry": "A", "relative_intensity": null, "raman_active": true, "kinetic_energy": "O 47%, Al 37%, Si 16%"}, {"frequency_cm-1": 240, "symmetry": "T", "relative_intensity": 4, "raman_active": true, "kinetic_energy": "O 49%, Na 41%"}, {"frequency_cm-1": 259, "symmetry": "A", "relative_intensity": null, "raman_active": true, "kinetic_energy": "O 86%"}, {"frequency_cm-1": 261, "symmetry": "T", "relative_intensity": 0, "raman_active": true, "kinetic_energy": "O 63%, Na 20%"}, {"frequency_cm-1": 280, "symmetry": "E", "relative_intensity": null, "raman_active": true, "kinetic_energy": "O 73%"}, {"frequency_cm-1": 305, "symmetry": "T", "relative_intensity": 1, "raman_active": true, "kinetic_energy": "O 58%, Al 24%"}, {"frequency_cm-1": 337, "symmetry": "E", "relative_intensity": null, "raman_active": true, "kinetic_energy": "O 50%, Al 41%"}, {"frequency_cm-1": 352, "symmetry": "T", "relative_intensity": 11, "raman_active": true, "kinetic_energy": "O 77%"}, {"frequency_cm-1": 379, "symmetry": "T", "relative_intensity": 0, "raman_active": true, "kinetic_energy": "O 62%, Al 27%"}, {"frequency_cm-1": 394, "symmetry": "T", "relative_intensity": 3, "raman_active": true, "kinetic_energy": "O 72%"}, {"frequency_cm-1": 416, "symmetry": "E", "relative_intensity": null, "raman_active": true, "kinetic_energy": "O 80%"}, {"frequency_cm-1": 458, "symmetry": "A", "relative_intensity": null, "raman_active": true, "kinetic_energy": "O 82%"}, {"frequency_cm-1": 473, "symmetry": "T", "relative_intensity": 46, "raman_active": true, "kinetic_energy": "O 67%, Al 20%"}, {"frequency_cm-1": 552, "symmetry": "T", "relative_intensity": 9, "raman_active": true, "kinetic_energy": "Al 51%, O 48%"}, {"frequency_cm-1": 575, "symmetry": "T", "relative_intensity": 5, "raman_active": true, "kinetic_energy": "O 47%, Si 46%"}, {"frequency_cm-1": 681, "symmetry": "A", "relative_intensity": null, "raman_active": true, "kinetic_energy": "Al 50%, Si 36%"}, {"frequency_cm-1": 684, "symmetry": "T", "relative_intensity": 10, "raman_active": true, "kinetic_energy": "Al 39%, Si 33%, O 28%"}, {"frequency_cm-1": 702, "symmetry": "E", "relative_intensity": null, "raman_active": true, "kinetic_energy": "Al 39%, O 32%, Si 29%"}, {"frequency_cm-1": 705, "symmetry": "T", "relative_intensity": 5, "raman_active": true, "kinetic_energy": "Al 40%, O 31%, Si 29%"}, {"frequency_cm-1": 972, "symmetry": "E", "relative_intensity": null, "raman_active": true, "kinetic_energy": "O 70%, Si 28%", "motion": "stretches Si–O"}, {"frequency_cm-1": 973, "symmetry": "T", "relative_intensity": 100, "raman_active": true, "kinetic_energy": "O 70%, Si 28%", "motion": "stretches Si–O"}, {"frequency_cm-1": 996, "symmetry": "A", "relative_intensity": null, "raman_active": true, "kinetic_energy": "O 90%", "motion": "stretches Si–O"}, {"frequency_cm-1": 996, "symmetry": "T", "relative_intensity": 74, "raman_active": true, "kinetic_energy": "O 75%, Si 20%", "motion": "stretches Si–O"}, {"frequency_cm-1": 1046, "symmetry": "T", "relative_intensity": 3, "raman_active": true, "kinetic_energy": "O 79%", "motion": "stretches Si–O"}, {"frequency_cm-1": 1077, "symmetry": "A", "relative_intensity": null, "raman_active": true, "kinetic_energy": "O 80%, Si 17%", "motion": "stretches Si–O"}, {"frequency_cm-1": 1129, "symmetry": "T", "relative_intensity": 31, "raman_active": true, "kinetic_energy": "O 75%, Si 22%", "motion": "stretches Si–O"}]}, "structure": {"cell": {"a": 7.335}, "sites": [["Na", "4a", 0.2732, 0.2732, 0.2732], ["Al", "4a", 0.7843, 0.7843, 0.7843], ["Si", "4a", 0.5226, 0.5226, 0.5226], ["O", "4a", 0.6486, 0.6486, 0.6486], ["O", "12b", 0.0277, 0.372, 0.8343]], "relaxed_in": "r²SCAN", "starting_structure": "a calculated one from the Materials Project"}, "ground_state": {"method": "r²SCAN", "program": "dft", "energy_above_hull_meV_per_atom": 18, "magnetic_order": "none"}, "notes_on_the_results": {"notes": ["The Born charges, as means over directions and each element's atoms, are 1.07 for Na, 2.68 for Al, 2.99 for Si and −1.69 for O. A line's dipole needn't follow from the mean Born charges, since their principal values run from −2.85 to −1.14 for O. A flat surface's strongest phonon polariton, at which the permittivity is −1, lies at 1147 cm⁻¹, and most of its motion is that of lines of higher frequency than the one at 973 cm⁻¹.", "The lowest vibration at Γ, at 30i cm⁻¹, is too near zero to tell whether the crystal would distort.", "The remaining notes are on the crystal's structure and ground state.", "The crystal lies 18 meV per atom above another structure of this formula, a measured one (COD 2100988) in space group Pca2_1."]}, "run_times": {"this_property": ["r²SCAN DFPT Γ-point phonons, permittivity and Born charges with their ground state (28 atoms, 3×3×3 k-mesh, further k-points of its own for the field's response): 30 s on 16 vCPUs (AMD EPYC)."]}}